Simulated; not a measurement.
{"formula": "Sr12Co10O27", "space_group": "P1", "property": "Bader charges", "method": {"name": "r²SCAN+U (U = 2.3 eV on Co), with Bader's analysis of the density", "program": "our DFT code", "known_error": "In our tests on over 100 crystals, our DFT code's and VASP's mean charges of an element differed by 0.01 e in the median, and by about 0.3 e at most, in perchlorates, where our DFT code's match a calculation with all the electrons."}, "notes": ["Sites are numbered by element in the order of the structure's list, and are given only where an element's atoms differ by 0.05 e or more.", "A Bader charge is not an oxidation state: in a salt it's usually smaller, and in an alloy it also counts how the atoms share the space.", "Our own script averages the atoms' charges, and gives any maximum of the density on a bond between two like atoms of a non-metal or metalloid to those atoms.", "The remaining notes are on the crystal's structure and ground state.", "In our tests on oxides, the gap in r²SCAN with a U missed measured ones by 0.5 eV on average, and was about as often too wide as too narrow.", "r²SCAN+U can choose the wrong magnetic order, or give one to a crystal that really has none."], "structure": {"cell": {"a": 9.384, "b": 9.422, "c": 10.043, "alpha": 90.31, "beta": 117.68, "gamma": 119.58}, "sites": [["Sr", "1a", 0, 0, 0], ["Sr", "1a", 0.0051, 0.4994, 0.499], ["Sr", "1a", 0.187, 0.9157, 0.7448], ["Sr", "1a", 0.1836, 0.4097, 0.2489], ["Sr", "1a", 0.3546, 0.137, 0.5079], ["Sr", "1a", 0.374, 0.649, 0.0143], ["Sr", "1a", 0.4484, 0.5478, 0.7365], ["Sr", "1a", 0.465, 0.055, 0.2408], ["Sr", "1a", 0.627, 0.2708, 0.0093], ["Sr", "1a", 0.6368, 0.7833, 0.4992], ["Sr", "1a", 0.8191, 0.6968, 0.2562], ["Sr", "1a", 0.8214, 0.1841, 0.7461], ["Co", "1a", 0.0343, 0.6674, 0.0599], ["Co", "1a", 0.2176, 0.2524, 0.8336], ["Co", "1a", 0.2221, 0.7573, 0.3379], ["Co", "1a", 0.4066, 0.3446, 0.1238], ["Co", "1a", 0.4142, 0.849, 0.6267], ["Co", "1a", 0.6022, 0.4417, 0.4131], ["Co", "1a", 0.6045, 0.9423, 0.9163], ["Co", "1a", 0.7936, 0.5439, 0.6909], ["Co", "1a", 0.8227, 0.0452, 0.2128], ["Co", "1a", 1.0014, 0.1475, 0.5358], ["O", "1a", 0.1133, 0.3567, 0.6903], ["O", "1a", 0.1258, 0.8725, 0.2023], ["O", "1a", 0.1596, 0.3112, 0.9812], ["O", "1a", 0.1656, 0.8128, 0.4823], ["O", "1a", 0.2848, 0.7085, 0.1919], ["O", "1a", 0.2869, 0.2105, 0.6931], ["O", "1a", 0.3015, 0.1351, 0.9798], ["O", "1a", 0.307, 0.6416, 0.4789], ["O", "1a", 0.3432, 0.7419, 0.7685], ["O", "1a", 0.3442, 0.2417, 0.272], ["O", "1a", 0.4778, 0.4522, 0.9816], ["O", "1a", 0.4798, 0.9542, 0.4807], ["O", "1a", 0.5118, 0.5509, 0.2694], ["O", "1a", 0.521, 0.0605, 0.7715], ["O", "1a", 0.5343, 0.9839, 0.0565], ["O", "1a", 0.5391, 0.4902, 0.5593], ["O", "1a", 0.6567, 0.3799, 0.2692], ["O", "1a", 0.6606, 0.8818, 0.768], ["O", "1a", 0.7095, 0.838, 0.06], ["O", "1a", 0.71, 0.3383, 0.5707], ["O", "1a", 0.8219, 0.9435, 0.37], ["O", "1a", 0.8553, 0.6512, 0.5461], ["O", "1a", 0.8564, 0.1463, 0.0601], ["O", "1a", 0.9583, 0.5444, 0.1813], ["O", "1a", 0.9657, 0.047, 0.6878], ["O", "1a", 0.9941, 0.2504, 0.3775], ["O", "1a", 0.9726, 0.712, 0.8752]], "relaxed_in": "r²SCAN+U (U = 2.3 eV on Co)", "starting_structure": "a calculated one from the Materials Project"}, "values": {"mean_charges_e": {"Sr": 1.61, "Co": 1.41, "O": -1.24}, "charges_of_unlike_sites_e": {"O1": -1.23, "O2": -1.22, "O3": -1.27, "O4": -1.24, "O5": -1.24, "O6": -1.3, "O7": -1.27, "O8": -1.23, "O9": -1.26, "O10": -1.24, "O11": -1.26, "O12": -1.24, "O13": -1.22, "O14": -1.27, "O15": -1.31, "O16": -1.23, "O17": -1.25, "O18": -1.27, "O19": -1.23, "O20": -1.24, "O21": -1.19, "O22": -1.22, "O23": -1.22, "O24": -1.23, "O25": -1.22, "O26": -1.2, "O27": -1.23}, "mean_basin_volumes_Å3": {"Sr": 16.6, "Co": 8.9, "O": 13.5}}, "ground_state": {"method": "r²SCAN+U", "program": "our DFT code", "energy_above_hull_meV_per_atom": 12, "magnetic_order": "ferrimagnetic"}, "notes_on_the_results": {"notes": ["The remaining notes are on the crystal's structure and ground state.", "Its opposed Co moments are equal, as in an antiferromagnet, and it counts as ferrimagnetic only because no symmetry relates their sites."]}, "run_times": {"this_property": ["Our DFT code, r²SCAN+U single point with Bader charges (49 atoms, 4×4×4 k-mesh, spin-polarised): 21 min on 16 vCPUs (AMD EPYC)."]}}